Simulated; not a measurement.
{"material": "amorphous SiO₂/largely crystalline HfO₂ with an oxide layer of 75% Ag and 25% Mo", "family": "dipole layers between amorphous silica and largely crystalline hafnia", "design": {"dopant": "Mo", "codopant": "Ag", "share": 75}, "added_cations_1e14_per_cm2": {"Ag": 5.44, "Mo": 1.81}, "method": "Learned potentials made this structure. NEP89 quenched the two films, and PET-MAD relaxed them, and then, with every mass set to 25 u, melted the middle of the stack at 5000 K, held it at 3200 K for 4.5 ps, cooled it to 1400 K in 9 ps and then to 100 K, and relaxed it. r²SCAN at 500 eV (PAW, Γ point, dipole correction) then relaxed it for up to 12 steps, towards 0.12 eV/Å. Atoms tagged 0 stayed where the potentials put them, and those tagged 2 moved as one body. The undoped stacks' and crystalline oxides' values were calculated beforehand in the DFT code, with the same PAW files. A threshold shift is the vacuum step of a blank, which is the same stack with a layer of HfO₂, less this stack's.", "check_against_measurements": "This method missed its check: for six elements, differences between mean shifts were 0.32 V off, where 0.25 was allowed and predicting no change gives 0.44. That supports a large change's direction, and not its size. The other quantities are unchecked. No measured shift was compared for Ag. No measured shift was compared for Mo.", "limits": "There is no silicon channel, gate metal or fixed charge, and the layer was put at the interface by hand. The potentials have no explicit long-range electrostatics. PET-MAD's energies favour large dipoles more than r²SCAN's do, so it probably exaggerates differences between layers. The slab's free faces can set its gap. The melt's height is fixed by an assumed volume for each oxide, which the added thickness mostly repeats.", "note": "This is one small glass. Its step scatters from glass to glass by 0.6 to 1.2 V, depending on the layer, so only the mean of many is a prediction. A state's shares are as the DFT code divides it among the atoms, and another division would give other shares.", "zero_of_the_shifts": "The blank only adds HfO₂ to HfO₂, which should shift nothing, yet its vacuum step lies 0.26 ± 0.05 V from that of the stack with no layer, for an unknown cause. So the zero of these shifts is unsure by about that much, and those from the blank were mostly more negative than the measured ones.", "threshold_shift_of_all_cells_V": {"mean": -0.892, "standard_error": 0.084, "cells": 124, "mean_from_the_stack_with_no_layer": -0.617}, "r2SCAN": {"vacuum_step_hafnia_less_silica_eV": -0.539, "slab_gap_eV": 1.359, "highest_filled_state_shares": {"Si": 0.02, "O": 0.48, "Hf": 0.0, "Ag": 0.48, "Mo": 0.0}, "lowest_empty_state_shares": {"Si": 0.02, "O": 0.38, "Hf": 0.01, "Ag": 0.03, "Mo": 0.56}, "threshold_shift_V": -0.987, "largest_force_left_eV_per_angstrom": 0.085, "dopants": {"Ag": {"effective_coordination_number": 3.18, "oxygen_bond_angstrom": 2.334, "share_of_its_oxygens_on_Si": 0.82, "share_of_its_oxygens_on_Hf": 0.18}, "Mo": {"effective_coordination_number": 4.32, "oxygen_bond_angstrom": 1.822, "share_of_its_oxygens_on_Si": 0.4, "share_of_its_oxygens_on_Hf": 0.5}}, "Si_O_Si_bridges": 41, "oxygens_on_one_Si": 14, "O_O_bonds": 0}, "structure_from_the_learned_potentials": {"cell_angstrom": [10.5, 10.5, 29.0], "elements": "Si Si O O Si O Si O Si Si O O O O O O Si O O Si O O Si O O O O O Si O O O O Si O O Si Si O O Si O Si Si O O Si Si O O O O O O Si O O O O O O O Si O O Si O Si Si O O Si O O O Hf Hf O Hf Hf O Hf Hf O O O O O O Hf O O O O O O O O O Hf Hf O O O Hf Hf O O O Hf O O O O Hf O Hf O O Hf Hf O Hf Hf Hf Hf O O O O O Hf O Hf O O O O O Hf O O O Hf O Ag Ag Mo Ag Ag O O Ag Ag O O O Mo O O O", "tags": "10101111000111100010000110110000000110011110001110101001110001100001000111221222111212212211122122212112111212222121112212112121112222112121112211111111111111111", "positions_angstrom": [[0.92, 3.993, 11.748], [3.743, 7.962, 6.197], [2.53, 4.041, 18.566], [6.683, 7.696, 8.092], [6.242, 8.361, 11.393], [1.13, 7.524, 9.623], [0.834, 10.174, 14.033], [2.739, 5.624, 9.25], [7.82, 4.75, 7.25], [2.595, 2.684, 7.526], [5.491, 1.182, 6.363], [0.913, 8.595, 14.386], [2.473, 3.226, 11.728], [1.008, 10.208, 12.414], [4.764, 9.593, 14.914], [7.615, 5.301, 8.768], [2.109, 6.927, 8.506], [10.08, 1.79, 8.363], [6.142, 6.979, 10.459], [6.416, 6.373, 8.976], [4.412, 10.348, 8.325], [3.906, 3.559, 7.846], [4.159, 0.345, 6.789], [9.267, 2.726, 15.892], [2.0, 0.545, 14.741], [9.396, 4.462, 7.087], [0.353, 3.752, 10.207], [4.354, 1.382, 10.652], [6.806, 7.455, 6.48], [1.114, 6.364, 7.374], [6.284, 1.548, 8.86], [2.072, 2.208, 8.963], [2.573, 7.153, 5.345], [4.028, 4.717, 8.967], [5.128, 5.672, 8.314], [4.508, 1.912, 15.173], [0.032, 8.661, 9.337], [6.64, 1.864, 7.294], [7.368, 5.939, 6.225], [3.333, 7.509, 14.326], [0.375, 10.329, 10.955], [5.018, 8.393, 12.487], [7.917, 3.616, 15.775], [9.496, 8.738, 6.552], [3.752, 9.564, 5.897], [1.523, 3.654, 6.853], [3.997, 2.847, 11.302], [0.534, 2.298, 9.541], [4.541, 4.033, 10.341], [0.493, 5.216, 5.157], [5.981, 9.733, 10.439], [6.892, 3.44, 7.017], [0.069, 3.221, 12.876], [9.544, 8.254, 8.113], [1.056, 6.641, 5.782], [7.636, 8.19, 12.213], [1.029, 9.994, 9.458], [0.009, 1.376, 10.798], [3.296, 7.754, 7.761], [2.926, 1.389, 6.636], [8.011, 1.134, 6.897], [9.756, 9.109, 10.726], [2.024, 7.811, 15.278], [10.473, 7.84, 5.6], [5.292, 7.533, 5.864], [9.605, 1.288, 6.869], [10.063, 10.273, 6.487], [5.272, 0.461, 9.604], [0.107, 3.94, 6.149], [7.954, 8.522, 6.01], [10.096, 2.412, 5.76], [4.851, 8.163, 14.114], [5.898, 5.798, 20.154], [6.088, 7.487, 18.156], [1.928, 4.036, 22.026], [8.647, 0.534, 23.408], [9.222, 0.696, 16.487], [4.646, 7.54, 21.832], [3.4, 0.537, 23.417], [6.061, 2.286, 22.307], [3.222, 6.489, 17.882], [3.536, 0.235, 15.936], [4.082, 3.908, 19.836], [9.898, 4.039, 21.822], [0.066, 2.337, 19.993], [9.897, 0.538, 21.826], [4.696, 2.29, 23.784], [3.053, 0.462, 17.859], [4.646, 0.54, 21.83], [0.814, 5.787, 22.308], [0.618, 7.74, 18.154], [0.467, 5.816, 20.254], [8.599, 9.164, 19.456], [9.895, 7.538, 21.822], [1.927, 7.539, 22.027], [5.83, 2.152, 20.16], [9.945, 2.289, 23.782], [7.505, 9.288, 23.831], [7.504, 5.782, 23.836], [6.912, 9.316, 18.374], [6.061, 9.287, 22.31], [0.26, 4.742, 17.751], [4.942, 2.956, 12.685], [2.254, 2.287, 23.843], [9.95, 7.537, 19.694], [9.782, 0.506, 19.699], [5.824, 9.374, 20.148], [2.255, 9.287, 23.842], [0.611, 9.459, 20.143], [3.399, 7.537, 23.419], [7.176, 0.536, 22.016], [4.646, 4.044, 21.832], [1.926, 0.537, 22.029], [0.172, 0.187, 17.787], [0.814, 2.286, 22.311], [7.279, 3.783, 14.21], [6.916, 5.567, 18.36], [6.791, 2.452, 16.188], [9.946, 9.283, 23.782], [8.65, 7.533, 23.408], [9.912, 4.249, 19.519], [7.503, 2.284, 23.831], [4.299, 0.459, 19.688], [4.36, 7.218, 19.706], [0.813, 9.286, 22.31], [1.753, 9.331, 18.31], [7.177, 4.037, 22.017], [3.336, 5.738, 20.334], [7.708, 4.998, 16.522], [8.01, 3.735, 18.966], [7.173, 7.535, 22.024], [3.399, 4.036, 23.418], [9.945, 5.784, 23.779], [8.649, 4.034, 23.407], [8.629, 6.166, 19.175], [3.29, 2.094, 20.088], [4.696, 5.788, 23.794], [7.902, 9.745, 16.559], [2.253, 5.787, 23.838], [6.638, 2.35, 18.37], [3.288, 9.039, 19.592], [5.442, 4.02, 18.231], [4.698, 9.289, 23.788], [6.059, 5.784, 22.315], [1.395, 6.479, 15.833], [9.618, 6.899, 12.111], [0.95, 3.419, 14.85], [2.026, 5.217, 17.311], [7.349, 6.021, 13.542], [2.474, 5.436, 13.657], [5.977, 7.234, 14.724], [2.638, 4.23, 15.974], [8.947, 1.798, 12.955], [7.751, 8.851, 14.448], [6.773, 1.06, 13.63], [9.911, 0.209, 14.607], [0.934, 5.574, 12.031], [5.892, 2.405, 14.18], [5.662, 0.475, 18.068], [8.323, 1.124, 18.399], [2.511, 8.908, 16.405]]}, "structure_after_r2SCAN": {"cell_angstrom": [10.5, 10.5, 29.0], "elements": "Si Si O O Si O Si O Si Si O O O O O O Si O O Si O O Si O O O O O Si O O O O Si O O Si Si O O Si O Si Si O O Si Si O O O O O O Si O O O O O O O Si O O Si O Si Si O O Si O O O Hf Hf O Hf Hf O Hf Hf O O O O O O Hf O O O O O O O O O Hf Hf O O O Hf Hf O O O Hf O O O O Hf O Hf O O Hf Hf O Hf Hf Hf Hf O O O O O Hf O Hf O O O O O Hf O O O Hf O Ag Ag Mo Ag Ag O O Ag Ag O O O Mo O O O", "tags": "10101111000111100010000110110000000110011110001110101001110001100001000111221222111212212211122122212112111212222121112212112121112222112121112211111111111111111", "positions_angstrom": [[0.931, 4.008, 11.714], [3.743, 7.962, 6.197], [2.579, 3.812, 18.225], [6.683, 7.696, 8.092], [6.312, 8.378, 11.319], [1.131, 7.508, 9.629], [1.219, 10.004, 13.76], [2.737, 5.619, 9.235], [7.82, 4.75, 7.25], [2.595, 2.684, 7.526], [5.491, 1.182, 6.363], [1.104, 8.396, 14.016], [2.432, 3.134, 11.66], [1.446, 10.137, 12.146], [5.119, 9.043, 15.006], [7.615, 5.301, 8.768], [2.109, 6.927, 8.506], [10.08, 1.79, 8.363], [6.158, 6.962, 10.451], [6.416, 6.373, 8.976], [4.412, 10.348, 8.325], [3.906, 3.559, 7.846], [4.159, 0.345, 6.789], [9.357, 2.433, 15.596], [2.455, 0.207, 14.49], [9.396, 4.462, 7.087], [0.338, 3.792, 10.164], [4.349, 1.351, 10.624], [6.806, 7.455, 6.48], [1.114, 6.364, 7.374], [6.284, 1.548, 8.86], [2.072, 2.208, 8.963], [2.573, 7.153, 5.345], [4.028, 4.717, 8.967], [5.128, 5.672, 8.314], [4.696, 1.534, 14.943], [0.056, 8.656, 9.308], [6.64, 1.864, 7.294], [7.368, 5.939, 6.225], [3.468, 7.225, 14.053], [0.588, 10.326, 10.824], [5.121, 8.394, 12.422], [8.056, 3.383, 15.4], [9.496, 8.738, 6.552], [3.752, 9.564, 5.897], [1.523, 3.654, 6.853], [3.971, 2.81, 11.261], [0.541, 2.337, 9.523], [4.523, 4.017, 10.33], [0.493, 5.216, 5.157], [6.024, 9.731, 10.369], [6.892, 3.44, 7.017], [-0.024, 3.275, 12.775], [9.544, 8.254, 8.113], [1.056, 6.641, 5.782], [7.759, 8.251, 12.017], [1.073, 9.972, 9.274], [0.148, 1.356, 10.771], [3.296, 7.754, 7.761], [2.926, 1.389, 6.636], [8.011, 1.134, 6.897], [9.899, 9.157, 10.73], [2.138, 7.538, 14.945], [10.473, 7.84, 5.6], [5.292, 7.533, 5.864], [9.605, 1.288, 6.869], [10.063, 10.273, 6.487], [5.279, 0.453, 9.59], [0.107, 3.94, 6.149], [7.954, 8.522, 6.01], [10.096, 2.412, 5.76], [5.023, 7.788, 13.952], [5.977, 5.467, 19.74], [6.207, 7.192, 17.751], [2.021, 3.721, 21.616], [8.74, 0.22, 22.998], [9.392, 0.4, 16.099], [4.739, 7.226, 21.423], [3.494, 0.222, 23.008], [6.155, 1.972, 21.897], [3.325, 6.255, 17.523], [3.89, -0.154, 15.825], [4.182, 3.652, 19.433], [9.991, 3.724, 21.412], [0.109, 2.01, 19.56], [9.99, 0.223, 21.416], [4.79, 1.976, 23.374], [3.068, 0.16, 17.612], [4.74, 0.226, 21.42], [0.907, 5.472, 21.898], [0.693, 7.402, 17.773], [0.562, 5.497, 19.839], [8.666, 8.822, 19.017], [9.989, 7.224, 21.413], [2.02, 7.224, 21.618], [5.945, 1.786, 19.739], [10.038, 1.975, 23.372], [7.598, 8.973, 23.422], [7.597, 5.468, 23.427], [6.995, 9.032, 17.93], [6.155, 8.972, 21.9], [0.348, 4.434, 17.305], [4.889, 2.972, 12.638], [2.347, 1.973, 23.433], [10.014, 7.206, 19.298], [9.831, 0.176, 19.302], [5.937, 9.116, 19.698], [2.348, 8.973, 23.432], [0.668, 9.132, 19.76], [3.492, 7.223, 23.009], [7.269, 0.222, 21.606], [4.74, 3.73, 21.422], [2.02, 0.223, 21.619], [0.264, -0.135, 17.436], [0.907, 1.972, 21.901], [7.448, 3.501, 13.845], [7.01, 5.265, 17.953], [6.883, 2.253, 15.807], [10.039, 8.969, 23.372], [8.744, 7.219, 22.999], [10.022, 3.942, 19.077], [7.596, 1.97, 23.421], [4.368, 0.178, 19.309], [4.456, 6.933, 19.302], [0.906, 8.972, 21.901], [1.827, 8.998, 17.978], [7.27, 3.722, 21.607], [3.429, 5.464, 19.943], [7.862, 4.767, 16.138], [8.104, 3.397, 18.52], [7.266, 7.22, 21.614], [3.492, 3.722, 23.008], [10.038, 5.47, 23.369], [8.743, 3.72, 22.997], [8.719, 5.806, 18.801], [3.407, 1.838, 19.714], [4.789, 5.473, 23.384], [8.084, 9.431, 16.122], [2.346, 5.473, 23.428], [6.727, 2.051, 17.966], [3.373, 8.723, 19.262], [5.532, 3.717, 17.82], [4.791, 8.975, 23.378], [6.152, 5.47, 21.905], [1.452, 6.213, 15.455], [10.008, 7.003, 12.209], [1.003, 3.326, 14.685], [2.136, 4.982, 16.94], [7.65, 5.789, 13.088], [3.059, 5.017, 13.438], [6.045, 6.626, 14.258], [2.887, 4.045, 15.639], [9.087, 1.548, 12.735], [7.889, 8.667, 14.117], [6.736, 0.86, 13.177], [10.313, 0.119, 14.301], [1.171, 5.55, 12.052], [5.979, 2.183, 13.924], [5.645, 0.165, 17.532], [8.35, 0.744, 17.99], [2.628, 8.594, 16.11]]}, "run_times": ["melt and quench of 2 cells with the learned potential PET-MAD, 64 runs (161 atoms): 1,907 to 6,423 s each on 4 vCPUs (AMD EPYC, Intel Xeon).", "r²SCAN relaxation, 124 runs (161 atoms): 119 to 1,151 s each on 16 vCPUs (AMD EPYC, Intel Xeon).", "HSE06 single point, 4 runs (161 atoms): 482 to 932 s each on 16 vCPUs (AMD EPYC, Intel Xeon)."]}